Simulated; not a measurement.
{"formula": "LiCaAs", "space_group": "Pnma", "property": "lattice thermal conductivity", "of": {"temperature_K": 600}, "method": {"name": "the phonons' Boltzmann equation with three-phonon, four-phonon and isotope scattering, and wave-like tunnelling between branches, on forces from r²SCAN", "program": "The DFT code, phono3py 4.13 and FourPhonon 1.3, with our own scripts for the force constants", "known_error": "In our test of r²SCAN near 300 K on 44 crystals that are bonded in three dimensions, it lay typically 13% above single crystals' measured values and 50% above polycrystals', and one in ten was off by a factor of 2."}, "notes": ["The crystal is taken as perfectly ordered, and any mixing of its elements on one kind of site, as in a solid solution, would usually lower the conductivity, and greatly if their masses differ widely.", "The conductivity is a mean over directions, for the perfect lattice as it is at 0 K, whether or not that survives to this temperature.", "The force constants were fitted to the forces in 118 randomly displaced supercells, with Born charges found by perturbation theory with r²SCAN.", "The strongest bonds set the cubic forces' share, which says little of a loosely held atom.", "The carriers' medians are weighted by the heat that each mode carries, and that of the free path needn't be the product of the other two. These medians follow whichever modes still carry the heat, so more scattering can raise them.", "Branches are counted from the lowest at each wavevector.", "The phonons' mesh has 637 wavevectors, and a listed mode's share of the heat is that of all its equivalent wavevectors together. The modes nearest Γ also stand for the longer waves that the mesh misses, so their shares, and those of the lowest frequencies, depend on the mesh. The four-phonon rates are sampled at random, so the lifetime and share of a mode that is scattered mostly that way can be far off.", "Tunnelling between branches is in the conductivity, and is left out of the shares of the heat and of the medians.", "Wavevectors q are in the reciprocal axes of the conventional cell.", "The remaining notes are on the crystal's structure and ground state.", "The gap in r²SCAN is typically 20 to 30% too narrow, by our tests."], "values": {"conductivity_W_per_m_K": 2.5, "conductivity_by_axis_W_per_m_K": {"a": 2.6, "b": 2.9, "c": 1.9}, "isotopically_pure_conductivity_W_per_m_K": 2.5, "conductivity_in_100_nm_grains_W_per_m_K": 2.1, "conductivity_by_axis_within_one_100_nm_grain_W_per_m_K": {"a": 2.2, "b": 2.5, "c": 1.7}, "frequency_below_which_heat_is_carried_in_100_nm_grains_cm-1": {"50%": 82, "90%": 138}, "percent_of_heat_by_the_lowest_three_branches_in_100_nm_grains": 59, "lattice_thermal_diffusivity_mm2_per_s": 1.3, "isochoric_heat_capacity_MJ_per_m3_K": 1.97, "heat_carriers": {"median_free_path_nm": 11, "median_speed_km_per_s": 2.8, "median_lifetime_ps": 3.9, "percent_of_heat_capacity_that_carries_half_the_heat": 1.9}, "frequency_below_which_heat_is_carried_cm-1": {"50%": 75, "90%": 133}, "percent_of_heat_by_frequency_cm-1": {"0 to 40": 19, "40 to 60": 20, "60 to 80": 15, "80 to 100": 14, "100 to 120": 15, "120 to 140": 10, "140 to 160": 3, "over 160": 5}, "percent_of_heat_by_branch": {"1": 21, "2": 19, "3": 24, "4": 5, "5": 5, "6": 5, "7 to 36": 21}, "modes_that_carry_the_most_heat": [{"branch": 3, "at": "q = (1/7, 0, 0)", "equivalent_wavevectors": 2, "frequency_cm-1": 37, "speed_km_per_s": 5.5, "lifetime_ps": 17, "percent_of_heat": 2.4}, {"branch": 3, "at": "q = (0, 1/13, 0)", "equivalent_wavevectors": 2, "frequency_cm-1": 34, "speed_km_per_s": 5.6, "lifetime_ps": 16, "percent_of_heat": 2.0}, {"branch": 3, "at": "q = (0, 1/13, 1/7)", "equivalent_wavevectors": 4, "frequency_cm-1": 49, "speed_km_per_s": 5.6, "lifetime_ps": 8.4, "percent_of_heat": 1.9}, {"branch": 3, "at": "q = (1/7, 0, 1/7)", "equivalent_wavevectors": 4, "frequency_cm-1": 45, "speed_km_per_s": 4.9, "lifetime_ps": 10.0, "percent_of_heat": 1.8}, {"branch": 2, "at": "q = (1/7, 1/13, 1/7)", "equivalent_wavevectors": 8, "frequency_cm-1": 39, "speed_km_per_s": 3.5, "lifetime_ps": 11, "percent_of_heat": 1.8}, {"branch": 3, "at": "q = (1/7, 1/13, 1/7)", "equivalent_wavevectors": 8, "frequency_cm-1": 58, "speed_km_per_s": 5.1, "lifetime_ps": 5.2, "percent_of_heat": 1.8}, {"branch": 2, "at": "q = (1/7, 1/13, 0)", "equivalent_wavevectors": 4, "frequency_cm-1": 32, "speed_km_per_s": 3.4, "lifetime_ps": 19, "percent_of_heat": 1.7}, {"branch": 3, "at": "q = (0, 0, 1/7)", "equivalent_wavevectors": 2, "frequency_cm-1": 25, "speed_km_per_s": 4.0, "lifetime_ps": 22, "percent_of_heat": 1.5}], "heat_capacity_weighted_anharmonic_linewidth_percent_of_frequency": 3.4, "cubic_forces_at_classical_thermal_displacements_percent_of_harmonic": 25, "four_phonon_percent_of_heat_carrying_phonons_scattering": 18, "tunnelling_percent_of_conductivity": 9}, "structure": {"cell": {"a": 7.225, "b": 4.301, "c": 7.905}, "sites": [["Li", "4c", 0.1468, 0.25, 0.0679], ["Ca", "4c", 0.0153, 0.25, 0.6968], ["As", "4c", 0.268, 0.25, 0.3966]], "relaxed_in": "r²SCAN", "starting_structure": "a calculated one from the Materials Project"}, "ground_state": {"method": "r²SCAN", "program": "dft", "energy_above_hull_meV_per_atom": 0, "magnetic_order": "none"}, "notes_on_the_results": {"notes": ["The conductivity would be 25% higher without four-phonon scattering, and unchanged in the relaxation-time approximation.", "Our own correction for the longest sound waves, which phono3py's mesh samples poorly, gives 9% of the conductivity.", "The grains' walls are taken to scatter every phonon. The conductivity in grains includes 0.24 W/(m K) of tunnelling, which was calculated again with the walls' scattering added to the modes' widths. The values by axis within one grain include tunnelling.", "Tunnelling isn't calculated again for the mean values without four-phonon scattering and with one isotope of each element, but is held at 0.24 W/(m K).", "By the fitted force constants, the lowest optical mode at Γ is 89 cm⁻¹, moving the atoms mostly along c, with 73% of its kinetic energy on As and 25% on Ca; and the lowest mode of the waves that double the cell, at q = (0, 0, 1/2), is 61 cm⁻¹, with 59% of its kinetic energy on As and 37% on Ca. A mode can be low because its atoms are heavy, so these shares needn't show which atom is held most loosely.", "A separate calculation of its harmonic spectrum, by frozen waves, found no imaginary mode at its own wavevectors."]}, "run_times": {"this_property": ["Drawing of randomly displaced supercells: 2 s on 4 vCPUs (AMD EPYC).", "r²SCAN single point, 98 runs: from 6 s (60 atoms, 4 k-points) to 26 s (60 atoms, 12 k-points) on 16 vCPUs (AMD EPYC), summing to 19 min.", "r²SCAN single point, 24 runs (36 atoms): from 16 s (2×2×2 k-mesh) to 24 s (8 k-points) on 4 vCPUs (AMD EPYC), summing to 8.0 min.", "r²SCAN DFPT permittivity and Born charges with their ground state (12 atoms, 60 k-points, further k-points of its own for the field's response): 2.1 min on 4 vCPUs (Intel Xeon 6975P-C).", "phono3py and FourPhonon, phonon Boltzmann transport with three-phonon scattering and randomly sampled four-phonon processes, after a fit of force constants to given forces (12 atoms, 637 three-phonon q-points): 2.2 min on 16 vCPUs (Intel Xeon).", "Together these used 6.3 vCPU-hours."]}}